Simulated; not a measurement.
{"formula": "HgPuBr6", "space_group": "C2/m", "property": "relaxed structure and formation energy", "method": {"name": "r²SCAN+rVV10", "program": "dft", "known_error": "On compounds of Pa to Cm in our tests, with or without rVV10, it missed over 50 measured formation enthalpies by 0.07 to 0.08 eV per atom and 147 volumes by 2.2% on average."}, "notes": ["A learned potential took the relaxation's first steps, and DFT finished it. No distortion of lower symmetry was looked for, except any that an order of spins or orbitals brings, so the crystal may be unstable against one.", "The values with spin–orbit coupling rest on a further run, with no atom moved and the spins started along c. All the others leave it out. With Pa to Cm we haven't tested the coupling's effect on the formation energy against measurement, and it can differ much between functionals and between programs.", "The hull is built from a list of measured and predicted phases of these elements, in the same method. Most of those were relaxed by a learned potential and then loosely by DFT, which in a few left the potential's cell as it was.", "In our tests the cohesive energies of Th to Cm missed by up to 1 eV per atom.", "The density takes Pu's mass number as 244.", "A label such as Br1 counts that element's sites, in the structure's order.", "Our list of phases has no other structure of this formula, so none was compared.", "A partly filled 5f shell has several states in r²SCAN, and a calculation can end in one that is up to 0.1 eV per atom above the lowest, with another gap and another ranking of the magnetic orders.", "The moments on plutonium are the spins alone, without the orbital moment, which opposes the spin and is usually as large or larger. The real moments on plutonium, and their order, may be quite different, or they may vanish. With five 5f electrons plutonium's real moment is about 1 μB at most, and with six it is zero, so a larger spin here doesn't mean a larger real moment.", "Plutonium has no stable isotope, so this crystal is radioactive.", "r²SCAN+rVV10 can choose the wrong magnetic order, or give one to a crystal that really has none."], "caution": "Some of these results are doubtful; see the notes after them.", "values": {"formation_energy_eV_per_atom": -1.145, "energy_above_hull_meV_per_atom": 48, "cohesive_energy_eV_per_atom": 2.81, "band_gap_eV": 0.76, "gap_is_direct": false, "least_direct_gap_eV": 0.8, "density_g_per_cm3": 5.9, "volume_Å3_per_atom": 32.52, "magnetic_order": "ferromagnetic", "kind_of_order_is_decided_in_this_method": false, "net_moment_μB_per_formula_unit": 4.0, "formation_energy_with_spin_orbit_eV_per_atom": -1.154, "band_gap_with_spin_orbit_eV": 0.87, "dimensions_of_bonding": 2, "is_polar": false, "nearest_neighbours_Å": {"Pu–Br": 2.71, "Hg–Br": 2.75}, "neighbours": {"Hg": "6 Br (4 at 2.75 and 2 at 2.98 Å) [HgBr₆ octahedron]", "Pu": "6 Br (2 at 2.71 and 4 at 2.80 Å) [PuBr₆ octahedron]", "Br1": "1 Pu at 2.71 Å and 1 Hg at 2.98 Å", "Br2": "1 Hg at 2.75 Å and 1 Pu at 2.80 Å"}, "shortest_distances_of_other_pairs_Å": {"Hg–Pu": 3.95}, "lowest_mixture_of_other_formulas": [{"formula": "PuBr4", "space_group": "C2/c", "share_of_atoms": 0.625, "formation_energy_eV_per_atom": -1.583, "structure_is_by_analogy": true}, {"formula": "HgBr2", "space_group": "Cmc2_1", "share_of_atoms": 0.375, "formation_energy_eV_per_atom": -0.542, "structure_is_from": "the Materials Project"}], "energy_above_that_mixture_meV_per_atom": 48}, "structure": {"cell": {"a": 6.926, "b": 11.573, "c": 6.927, "beta": 110.44}, "sites": [["Hg", "2a", 0, 0, 0], ["Pu", "2d", 0, 0.5, 0.5], ["Br", "4i", 0.2618, 0, 0.7378], ["Br", "8j", 0.2454, 0.1679, 0.2455]], "relaxed_in": "r²SCAN+rVV10", "before_relaxation": {"source": "a calculated one from the Alexandria database", "space_group": "C2/m", "cell": {"a": 7.108, "b": 12.763, "c": 7.106, "beta": 111.49}, "sites": [["Hg", "2a", 0, 0, 0], ["Pu", "2d", 0, 0.5, 0.5], ["Br", "4i", 0.2702, 0, 0.7296], ["Br", "8j", 0.2456, 0.1534, 0.2455]]}}, "notes_on_the_results": {"notes": ["Through its 6 Br, Hg shares edges with 2 Pu, and corners with 2 Pu. Through its 6 Br, Pu shares edges with 2 Hg, and corners with 2 Hg.", "The strongest bonds, judged by their lengths, form layers, and the shortest contact between those is Br–Br at 3.85 Å.", "The formation energy is relative to solid Hg, distorted δ-Pu (not its usual form, antiferromagnetic in r²SCAN+rVV10, unlike the real metal) and solid Br₂.", "The magnetic order is undecided, since the lowest states are too close to rank with confidence.", "The gap depends on the order: in r²SCAN+rVV10 and on the same k-points, another state, with opposed spins and no net moment, has a gap that is 0.07 eV wider.", "The band gap is indirect, from the zone-boundary point k = (0, 1, 0) to a point near k = (0.46, 0, −0.51). Both edges of the gap belong to the majority spin. The least direct gap within one spin lies at a point near k = (0.54, 0, −0.53). r²SCAN puts the filled 5f levels of plutonium too high and the empty ones too low, so the real gap may be much wider than r²SCAN's, as it was by 1.5 to 2 eV in our tests of three dioxides. Here k is in the reciprocal axes of the conventional cell."]}, "run_times": {"relaxation_and_ground_state": ["The learned potential PET-OMat, first guess at the structure, which DFT may not use (8 atoms): 10 s on 4 vCPUs (Intel Xeon).", "r²SCAN+rVV10 single point, 4 runs (8 atoms, spin-polarised): from 51 s (80 k-points, light settings) to 1.9 min (36 k-points) on 4 vCPUs (Intel Xeon), summing to 4.7 min.", "r²SCAN+rVV10 single point, 14 runs (spin-polarised): from 12 s (8 atoms, 96 k-points, light settings) to 55 s (16 atoms, 64 k-points, light settings) on 16 vCPUs, summing to 7.3 min.", "r²SCAN+rVV10 relaxation, 5 runs (spin-polarised): from 82 s (8 atoms, 160 k-points, 2 steps) to 4.5 min (8 atoms, 36 k-points, 11 steps) on 16 vCPUs (Intel Xeon), summing to 12 min.", "r²SCAN+rVV10 single point with band energies, 3 runs (8 atoms, spin-polarised): from 33 s (60 k-points, bands at 19 k-points) to 73 s (180 k-points, bands at 26 k-points) on 16 vCPUs (Intel Xeon), summing to 2.6 min.", "r²SCAN+rVV10+SOC single point with band energies, 2 runs (8 atoms, 60 k-points): 2.2 min (bands at 19 k-points) and 6.5 min (with a search for the band edges over many further k-points) on 16 vCPUs (Intel Xeon).", "Together these used 8.4 vCPU-hours."]}}